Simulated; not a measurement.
{"formula": "Al2SeS2", "space_group": "C2/m", "property": "relaxed structure and formation energy", "method": {"name": "r²SCAN+rVV10", "program": "dft", "known_error": "On layered crystals in our tests, it missed measured formation enthalpies by 0.08 eV per atom and volumes by 1.9% on average. Its competing phases and elements may have used any of our builds. Put on one zero, their energies agreed within 0.13 meV per atom in nine of ten, but about one magnetic run in fifty ended in another state."}, "notes": ["The hull is built from a list of measured and predicted phases of these elements, in the same method. Most of those were relaxed by a learned potential and then loosely by DFT, which in a few left the potential's cell as it was.", "A label such as Al1 counts that element's sites, in the structure's order.", "The formation energy is relative to fcc Al, trigonal Se and orthorhombic S₈.", "The gap in r²SCAN+rVV10 is typically 20 to 30% too narrow, by our tests."], "structure": {"cell": {"a": 19.707, "b": 3.573, "c": 6.043, "beta": 93.11}, "sites": [["Al", "4i", 0.1159, 0, 0.4247], ["Al", "4i", 0.3455, 0, 0.9915], ["Se", "4i", 0.2195, 0, 0.2323], ["S", "4i", 0.1094, 0, 0.7897], ["S", "4i", 0.4362, 0, 0.7384]], "relaxed_in": "r²SCAN+rVV10", "before_relaxation": {"source": "a calculated one from the Alexandria database", "space_group": "C2/m", "cell": {"a": 22.356, "b": 3.587, "c": 6.106, "beta": 95.15}, "sites": [["Al", "4i", 0.1241, 0, 0.4059], ["Al", "4i", 0.344, 0, 0.996], ["Se", "4i", 0.2159, 0, 0.2247], ["S", "4i", 0.1198, 0, 0.7706], ["S", "4i", 0.4244, 0, 0.7589]]}}, "values": {"formation_energy_eV_per_atom": -1.122, "energy_above_hull_meV_per_atom": 50, "cohesive_energy_eV_per_atom": 4.39, "band_gap_eV": 2.45, "gap_is_direct": false, "least_direct_gap_eV": 2.72, "density_g_per_cm3": 3.08, "volume_Å3_per_atom": 21.24, "magnetic_order": "none", "dimensions_of_bonding": 2, "is_polar": false, "nearest_neighbours_Å": {"Al–S": 2.22, "Al–Se": 2.4}, "neighbours": {"Al1": "3 S (1 at 2.22 and 2 at 2.26 Å) and 1 Se at 2.40 Å [AlS₃Se tetrahedron, angles 100 to 125°]", "Al2": "3 S (2 at 2.37 and 1 at 2.41 Å) and 3 Se (2 at 2.55 and 1 at 2.95 Å) [AlS₃Se₃ octahedron, uneven bonds, angles 81 to 98°]", "Se": "4 Al (1 at 2.40, 2 at 2.55 and 1 at 2.95 Å)", "S1": "3 Al (1 at 2.22 and 2 at 2.37 Å)", "S2": "3 Al (2 at 2.26 and 1 at 2.41 Å)"}, "shortest_distances_of_other_pairs_Å": {"Al–Al": 3.21}, "lowest_mixture_of_other_formulas": [{"formula": "Al2S3", "space_group": "I4_1/amd", "share_of_atoms": 0.667, "formation_energy_eV_per_atom": -1.26, "structure_is_from": "the Materials Project"}, {"formula": "Al2Se3", "space_group": "Pnma", "share_of_atoms": 0.333, "formation_energy_eV_per_atom": -0.996, "structure_is_by_analogy": true}], "energy_above_that_mixture_meV_per_atom": 50}, "notes_on_the_results": {"notes": ["DFT reaches this structure both by itself and after a learned potential has taken the relaxation's first steps. No distortion of lower symmetry was looked for, except any that an order of spins or orbitals brings, so the crystal may be unstable against one.", "Through its 1 Se and 3 S, Al1 shares edges with 2 Al, and corners with 5 Al (Al–S/Se–Al 104 to 179°). Through its 3 Se and 3 S, Al2 shares edges with 6 Al, and corners with 3 Al (Al–S/Se–Al 121 to 179°).", "The strongest bonds, judged by their lengths, form layers, and the shortest contact between those is S–S at 3.85 Å.", "Another structure of this formula, one from OQMD in space group I4_1md, lies 30 meV per atom below the crystal. That structure has a formation energy of −1.152 eV per atom and 24.1 Å³ per atom, and is listed with 10 atoms in its primitive cell. On its own mesh of k-points, that structure's gap is 3.3 eV in r²SCAN+rVV10.", "The Al₂Se₃ in the mixture lies 5 meV per atom below a measured form, which is in space group Cc (COD 2310488).", "No moments survive from a start with parallel spins.", "The band gap is indirect, from the zone-boundary point k = (1, 0, 0) to a point near k = (0.98, 0.41, 0.01). The least direct gap lies at a point near k = (0.53, 0, −0.31). Here k is in the reciprocal axes of the conventional cell."]}, "run_times": {"relaxation_and_ground_state": ["The learned potential PET-MAD, first guess at the structure, which DFT may not use (10 atoms): 14 s on 4 vCPUs (AMD EPYC).", "r²SCAN+rVV10 single point, 2 runs (10 atoms, spin-polarised): 11 s (60 k-points) and 12 s (49 k-points) on 4 vCPUs (AMD EPYC).", "r²SCAN+rVV10 relaxation, 3 runs (10 atoms): from 8 s (225 k-points, 2 steps) to 11 s (60 k-points, 10 steps) on 16 vCPUs (AMD EPYC), summing to 28 s.", "r²SCAN+rVV10 relaxation (10 atoms, 36 k-points, 5 steps): 13 s on 4 vCPUs (AMD EPYC).", "r²SCAN+rVV10 single point with band energies (10 atoms, 60 k-points, bands at 101 k-points): 7 s on 16 vCPUs (AMD EPYC).", "r²SCAN+rVV10 single point with band energies, 2 runs (10 atoms, 60 k-points): 11 s (bands at 45 k-points) and 11 s (bands at 30 k-points) on 4 vCPUs (AMD EPYC).", "Together these used 14 vCPU-minutes."]}}